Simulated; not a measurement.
{"formula": "Sr3SnSe4", "space_group": "P4/mmm", "property": "phonon spectrum", "method": {"name": "harmonic phonons by finite displacements in r²SCAN+rVV10", "program": "Our DFT code for the forces and phonopy 4.13 for the interpolation, with our own scripts for the force constants and sums", "known_error": "In our tests of r²SCAN, 11 of 136 crystals with a measured structure had an imaginary mode, and in 7 crystals whose lowest mode was at 20i to 73i cm⁻¹, VASP's lay within 9 cm⁻¹ of it."}, "notes": ["The force constants are from frozen waves at 6 distinct wavevectors, on a superlattice that is at least 8 Å across.", "The LO–TO splitting is from Born charges and ε∞ found by perturbation theory in our DFT code with r²SCAN.", "The optical frequencies at Γ are without the shift of the longitudinal modes.", "The zone's boundary is listed only where a wave doubles the cell.", "The dispersion's lines are in the reciprocal axes of the conventional cell, and run from Γ up to the wave that doubles the primitive cell. A point with * is interpolated, which is least sure for the lowest branches, and can make a real mode imaginary. At ζ = 0 the longitudinal modes have their shift for that direction. On a superlattice under 10 Å across, a low mode with * can be off by half or more, as one was in our test of HfVGe.", "A negative frequency is an imaginary one.", "The values leave out spin–orbit coupling."], "caution": "Some of these results are doubtful; see the notes after them.", "structure": {"cell": {"a": 4.371, "c": 12.399}, "sites": [["Sr", "1a", 0, 0, 0], ["Sr", "2h", 0.5, 0.5, 0.2531], ["Sn", "1b", 0, 0, 0.5], ["Se", "1c", 0.5, 0.5, 0], ["Se", "1d", 0.5, 0.5, 0.5], ["Se", "2g", 0, 0, 0.2532]], "relaxed_in": "r²SCAN+rVV10", "starting_structure": "a calculated one, made by putting other elements into a structure from the Materials Project or the Crystallography Open Database and relaxing it with the learned potential PET-OMat"}, "values": {"has_imaginary_modes": true, "most_imaginary_frequency_cm-1": -78, "most_imaginary_at": "M", "highest_frequency_cm-1": 202, "optical_frequencies_at_gamma_cm-1": [-76, -76, 43, 43, 46, 46, 62, 62, 68, 98, 114, 122, 149, 151, 151, 153, 153, 155, 155, 158, 172], "highest_longitudinal_frequency_at_gamma_cm-1": 202, "frequencies_at_zone_boundary_cm-1": {"M": [-78, -78, 60, 62, 62, 63, 70, 81, 81, 89, 89, 103, 103, 122, 122, 124, 130, 158, 158, 161, 161, 163, 163, 164], "A": [-78, -78, 65, 65, 69, 76, 76, 86, 88, 92, 92, 93, 95, 102, 102, 136, 140, 158, 158, 161, 161, 163, 163, 166], "Z": [-76, -76, 24, 24, 26, 26, 53, 53, 57, 62, 62, 66, 105, 124, 129, 141, 151, 151, 154, 154, 154, 154, 186, 194], "X": [51, 60, 68, 71, 93, 101, 108, 109, 109, 109, 118, 123, 123, 124, 125, 125, 127, 143, 152, 152, 163, 165, 167, 170], "R": [51, 62, 84, 85, 86, 88, 101, 108, 108, 109, 114, 116, 125, 126, 126, 132, 137, 143, 144, 150, 159, 163, 168, 179]}, "dispersion_cm-1": {"(ζ, 0, 0)": {"ζ = 0": [-76, 0, 0, 0, 43, 43, 46, 46, 62, 62, 62, 68, 98, 114, 122, 149, 151, 153, 153, 154, 155, 158, 172, 187], "ζ = 1/8*": [-65, 22, 32, 39, 49, 52, 55, 56, 69, 70, 77, 78, 95, 117, 121, 135, 146, 149, 151, 152, 161, 168, 175, 186], "ζ = 1/4*": [-27, 42, 54, 63, 66, 72, 75, 84, 85, 86, 88, 104, 105, 118, 125, 131, 142, 144, 145, 145, 162, 172, 177, 183], "ζ = 3/8*": [42, 56, 60, 78, 85, 90, 93, 96, 101, 102, 111, 116, 122, 125, 133, 134, 135, 137, 141, 144, 162, 165, 174, 178], "ζ = 1/2": [51, 60, 68, 71, 93, 101, 108, 109, 109, 109, 118, 123, 123, 124, 125, 125, 127, 143, 152, 152, 163, 165, 167, 170]}, "(ζ, ζ, 0)": {"ζ = 0": [-76, 0, 0, 0, 43, 43, 46, 46, 62, 62, 62, 68, 98, 114, 122, 149, 151, 153, 153, 154, 155, 158, 172, 187], "ζ = 1/8*": [-63, 30, 38, 45, 52, 59, 59, 70, 75, 80, 86, 87, 94, 119, 119, 131, 139, 155, 156, 158, 160, 168, 173, 180], "ζ = 1/4*": [-48, 41, 51, 58, 61, 78, 78, 78, 94, 95, 112, 113, 121, 122, 123, 134, 135, 152, 157, 158, 160, 161, 162, 166], "ζ = 3/8*": [-65, -52, 58, 63, 66, 67, 81, 86, 88, 95, 102, 107, 120, 122, 125, 132, 133, 152, 153, 154, 160, 162, 163, 164], "ζ = 1/2": [-78, -78, 60, 62, 62, 63, 70, 81, 81, 89, 89, 103, 103, 122, 122, 124, 130, 158, 158, 161, 161, 163, 163, 164]}, "(0, 0, ζ)": {"ζ = 0": [-76, -76, 0, 0, 0, 43, 43, 46, 46, 62, 62, 90, 103, 114, 137, 151, 151, 153, 153, 155, 155, 158, 165, 202], "ζ = 1/8*": [-76, -76, 6, 6, 16, 40, 40, 48, 48, 62, 62, 89, 101, 116, 137, 151, 151, 152, 153, 153, 155, 155, 170, 201], "ζ = 1/4*": [-76, -76, 13, 13, 32, 36, 36, 50, 50, 62, 62, 84, 101, 118, 139, 143, 151, 151, 154, 154, 155, 155, 177, 199], "ζ = 3/8*": [-76, -76, 19, 19, 31, 31, 47, 52, 52, 62, 62, 75, 103, 121, 134, 140, 151, 151, 154, 154, 154, 154, 183, 196], "ζ = 1/2": [-76, -76, 24, 24, 26, 26, 53, 53, 57, 62, 62, 66, 105, 124, 129, 141, 151, 151, 154, 154, 154, 154, 186, 194]}}, "density_of_states": {"bin_width_cm-1": 10, "percent_of_modes": [0, 0, 1, 1, 3, 5, 6, 7, 8, 8, 7, 6, 6, 8, 7, 9, 9, 3, 2, 0], "percent_imaginary": 3.9}, "mean_frequency_cm-1": null, "zero_point_energy_meV_per_atom": null, "vibrational_entropy_J_per_K_mol_atoms": null, "isochoric_heat_capacity_J_per_K_mol_atoms": null}, "ground_state": {"method": "r²SCAN+rVV10", "program": "our DFT code", "energy_above_hull_meV_per_atom": 23, "magnetic_order": "none"}, "notes_on_the_results": {"notes": ["There are imaginary modes at 4 of the 6 wavevectors that were calculated. The lowest calculated mode is 78i cm⁻¹ at M. It has 56% of its kinetic energy on Se and 44% on Sn, and moves the atoms mostly perpendicular to c. Se moves furthest. So the crystal would distort at 0 K, unless zero-point motion prevents it. Heat can make such a structure stable, which harmonic phonons can't show.", "The sums over the modes don't count as values, since they need every mode to be real. With every imaginary mode, which is 3.9% of all, taken as a real one of the same size, the sums over the zone give a mean frequency of 111 cm⁻¹, a zero-point energy of 20.6 meV per atom, and at 298 K an entropy of 43.0 and a heat capacity of 24.3 J/(K·mol of atoms).", "The remaining notes are on the crystal's structure and ground state.", "At its size, the gap in r²SCAN+rVV10 is typically 20 to 40% too narrow, by our tests, and can be under half the real one."]}, "run_times": {"this_property": ["Our DFT code, r²SCAN+rVV10 single point (8 atoms, 256 k-points): 33 s on 4 vCPUs (Intel Xeon).", "Our DFT code, r²SCAN+rVV10 single point, 32 runs: from 21 s (8 atoms, 256 k-points) to 75 s (16 atoms, 128 k-points) on 16 vCPUs (Intel Xeon), summing to 22 min.", "Our DFT code, r²SCAN DFPT permittivity and Born charges with their ground state (8 atoms, 144 k-points, 400-point k-mesh for the density and further k-points of its own for the field's response): 1.7 min on 16 vCPUs (Intel Xeon).", "phonopy, phonon spectrum and thermal properties from given force constants (8 atoms): 1 s on 4 vCPUs (Intel Xeon).", "phonopy, phonon density of states from given force constants (8 atoms): 1 s on 4 vCPUs (Intel Xeon).", "phonopy, phonon dispersion from given force constants (8 atoms): 1 s on 4 vCPUs (Intel Xeon).", "Together these used 6.4 vCPU-hours."]}}